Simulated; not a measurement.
{"formula": "C5H4O2N4", "space_group": "P-1", "property": "orbital make-up of the electronic states", "method": {"name": "r²SCAN+rVV10, with Löwdin's projections of the states", "program": "our DFT code", "known_error": "In our tests on 61 crystals, our DFT code and VASP agreed within 0.05 eV on a centre and 1 point on a share nine times in ten, but another choice of orbitals often changes a share by 10 to 60% of itself, and typically moves a centre by 0.1 eV, or by 0.3 for an early metal's d and 0.7 for a metal's p."}, "notes": ["Our DFT code projects the states on free atoms' orbitals, made orthogonal by Löwdin's method, and our own script averages over energy, so counts and shares are approximate.", "A shell's centre is the mean energy of the middle 80% of its filled states, over all its element's atoms, and its marks are the means around their 10% and 90% points. Its count includes its share of the bonds, so a formally empty shell has one too.", "Energies are from the valence-band top, and states are counted down to −12 eV. A shell may have gaps between its marks, so its centre is a mean and needn't be a level. Weight in a distant band can pull a mark far out, and the centre too.", "The shares of the highest filled and the lowest empty state are means over any states that are degenerate with them. Those within 0.3 eV can differ, since a flatter band nearby can outweigh that state.", "The rest of the states lies in shells that aren't named, such as most elements' outer s, or in no orbital, as between the atoms.", "The remaining notes are on the crystal's structure and ground state.", "In a crystal of molecules, the gap in r²SCAN+rVV10 was typically 35 to 45% narrower than by G₀W₀ in our tests."], "caution": "Some of these results are doubtful; see the notes after them.", "values": {"filled_shells": {"C 2p": {"electrons_per_atom": 2.1, "centre_eV": -6.14, "lower_mark_eV": -10.4, "upper_mark_eV": -0.8}, "H 1s": {"electrons_per_atom": 0.6, "centre_eV": -7.43, "lower_mark_eV": -10.5, "upper_mark_eV": -4.9}, "O 2p": {"electrons_per_atom": 4.6, "centre_eV": -3.83, "lower_mark_eV": -7.2, "upper_mark_eV": -1.6}, "N 2p": {"electrons_per_atom": 3.4, "centre_eV": -5.65, "lower_mark_eV": -10.6, "upper_mark_eV": -1.9}}, "shares_within_0.3_eV_of_the_valence_band_top_percent": {"C 2p": 69, "N 2p": 22, "O 2p": 8, "the rest": 1}, "shares_within_0.3_eV_of_the_conduction_band_bottom_percent": {"C 2p": 55, "N 2p": 23, "O 2p": 16, "the rest": 5}, "shares_of_the_highest_filled_state_percent": {"C 2p": 58, "N 2p": 29, "O 2p": 12, "the rest": 1}, "shares_of_the_lowest_empty_state_percent": {"C 2p": 55, "N 2p": 23, "O 2p": 16, "H 1s": 1, "the rest": 6}}, "structure": {"cell": {"a": 6.669, "b": 6.678, "c": 7.33, "alpha": 98.42, "beta": 111.73, "gamma": 108.68}, "sites": [["C", "2i", 0.0543, 0.2546, 0.0174], ["C", "2i", 0.0664, 0.2453, 0.8349], ["C", "2i", 0.1531, 0.302, 0.3734], ["C", "2i", 0.251, 0.7614, 0.8685], ["C", "2i", 0.2926, 0.7972, 0.2278], ["H", "2i", 0.1311, 0.7447, 0.5607], ["H", "2i", 0.2149, 0.2645, 0.8026], ["H", "2i", 0.3841, 0.3262, 0.2476], ["H", "2i", 0.4736, 0.8159, 0.2991], ["O", "2i", 0.2948, 0.345, 0.5523], ["O", "2i", 0.4474, 0.772, 0.9038], ["N", "2i", 0.0829, 0.7372, 0.6799], ["N", "2i", 0.1517, 0.7857, 0.3151], ["N", "2i", 0.1736, 0.7724, 0.0213], ["N", "2i", 0.2118, 0.2901, 0.2149]], "relaxed_in": "r²SCAN+rVV10", "starting_structure": "a measured one from the Crystallography Open Database"}, "ground_state": {"method": "r²SCAN+rVV10", "program": "our DFT code", "energy_above_hull_meV_per_atom": 135, "magnetic_order": "none"}, "notes_on_the_results": {"notes": ["What a shell has below the lowest energy that is counted, as in the 2s bands of N, O and F, is left out, so its count can be short. That limit may run through a band here, so the marks and centres of C 2p, H 1s and N 2p may depend on it.", "The remaining notes are on the crystal's structure and ground state.", "Learned potentials relaxed some other structures of this formula and put them higher, and DFT didn't calculate them, so one may still be lower."]}, "run_times": {"this_property": ["Our DFT code, r²SCAN+rVV10 single point with density of states (30 atoms, 80 k-points, 810-point k-mesh for the density of states): 81 s on 16 vCPUs (Intel Xeon)."]}}